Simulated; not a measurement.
{"material": "amorphous Sb₃₂As₂₁Te₄₇", "nominal_atomic_percent": {"As": 21.0, "Sb": 32.0, "Te": 47.0}, "how_its_cells_were_made": "A learned potential (a NEP) cooled 6 melts of about 100 atoms (starting temperature 1200 K) at 0.7 to 2.1 K/ps, under 0.3 GPa, and another, PET-MAD, annealed them. VASP, in r²SCAN+rVV10 without spin, then relaxed each glass's atoms and volume at 0 K. The melts were cooled under a load, which was chosen to bring six trial glasses near their measured densities. So fast a quench leaves more disorder than a real glass has, and the composition may really crystallise or unmix.", "remarks": ["Some of these results are doubtful; see the notes after them."], "cell": "Number 2 of 5. One cell's values scatter about the glass's.", "atoms_in_the_cell": {"As": 21, "Sb": 31, "Te": 46}, "structure": {"method": "A learned potential's quench, last relaxed in r²SCAN+rVV10 by our DFT code.", "cubic_cell_side_angstrom": 14.751, "positions_angstrom": {"As": [[3.12, 11.54, 14.05], [3.93, 0.55, 2.57], [4.35, 11.18, 5.96], [3.44, 6.03, 10.01], [2.4, 4.73, 8.13], [6.73, 9.03, 14.52], [2.13, 5.04, 11.88], [8.0, 6.68, 4.32], [4.69, 11.55, 8.36], [5.61, 5.34, 13.11], [6.94, 7.37, 12.69], [4.52, 8.8, 0.98], [11.93, 12.03, 11.66], [8.39, 13.93, 12.56], [3.84, 2.69, 8.29], [1.85, 3.24, 0.87], [9.74, 6.87, 6.11], [1.64, 9.87, 0.34], [8.63, 1.48, 13.45], [2.34, 1.73, 10.07], [3.26, 2.86, 12.06]], "Sb": [[1.59, 11.7, 6.04], [10.05, 13.56, 10.42], [14.41, 10.79, 10.16], [13.95, 6.96, 9.33], [2.11, 1.08, 6.32], [5.99, 1.67, 14.0], [9.1, 6.14, 13.81], [5.82, 9.25, 9.25], [10.24, 10.69, 13.33], [12.51, 14.27, 13.17], [8.81, 14.67, 4.01], [5.14, 3.92, 10.37], [12.78, 14.29, 4.92], [14.14, 13.6, 9.15], [8.65, 2.29, 7.54], [13.8, 9.0, 6.17], [6.68, 9.05, 4.8], [11.24, 3.51, 11.65], [6.03, 5.34, 5.57], [2.12, 12.38, 11.71], [14.26, 10.94, 13.93], [13.65, 4.76, 3.28], [9.36, 3.97, 3.17], [2.43, 6.95, 4.61], [3.91, 3.32, 2.68], [6.94, 12.89, 7.72], [2.22, 12.12, 1.7], [13.56, 6.48, 14.03], [0.34, 3.45, 9.39], [5.97, 11.61, 12.65], [10.31, 10.97, 5.23]], "Te": [[14.28, 3.88, 12.97], [11.8, 12.32, 3.12], [11.28, 5.56, 1.78], [3.28, 6.12, 13.97], [14.49, 2.29, 2.15], [8.15, 9.4, 7.15], [12.26, 9.27, 9.01], [11.61, 1.16, 10.01], [4.21, 9.58, 11.72], [1.09, 14.04, 4.25], [11.65, 5.3, 8.8], [8.4, 3.25, 11.55], [1.46, 9.55, 8.26], [7.29, 4.93, 8.05], [8.26, 10.93, 3.31], [4.31, 7.35, 6.74], [0.36, 8.05, 12.3], [10.74, 1.5, 2.68], [13.99, 13.39, 0.67], [0.48, 6.51, 1.68], [4.79, 11.0, 2.4], [10.99, 7.66, 12.18], [11.39, 8.35, 4.46], [6.94, 0.58, 9.24], [14.51, 6.29, 6.43], [12.01, 2.65, 14.22], [10.16, 14.33, 6.49], [10.71, 4.37, 5.6], [9.77, 13.24, 14.69], [7.77, 10.9, 10.51], [2.12, 13.67, 8.33], [6.37, 0.16, 1.57], [2.75, 0.83, 0.24], [7.17, 2.01, 5.12], [8.82, 8.09, 1.11], [0.36, 14.71, 11.86], [5.18, 13.63, 5.53], [9.54, 6.71, 9.98], [13.28, 12.13, 6.71], [4.73, 6.76, 2.63], [12.1, 9.61, 0.44], [4.52, 13.89, 11.52], [0.79, 9.72, 3.99], [6.67, 4.18, 0.47], [2.16, 3.95, 4.79], [14.28, 2.06, 7.07]]}}, "density": {"method": "The volume that VASP's r²SCAN+rVV10 gave after the learned potential's quench.", "known_error": "It was about 4% under the measured density in 32 chalcogenide glasses and films.", "g_per_cm3": 5.8}, "thermal_conductivity": {"method": "Calculated by the harmonic theory of Allen and Feldman, in r²SCAN+rVV10 without spin, by our plane-wave PAW DFT code. That relaxed the cell's atoms again at its volume, to 0.003 eV/Å, and found its force constants by perturbation theory, at 300 eV and Γ. They were interpolated to 4×4×4 wavevectors. The long-ranged forces of the Born charges are left out in this cell, where the filled and empty levels at that k-point, which may be a defect's, lie within 0.5 eV, and the levels there are smeared by 0.05 eV. A mode's diffusivity sums its couplings to the others by the heat flux, and we gave that sum's delta function a Gaussian's standard deviation of 0.29 meV, which is four spacings of the lower half of the modes. The modes have Bose–Einstein statistics, and the structure is frozen at every temperature. Anharmonicity, the long free paths of sound waves, any electrons' heat and a film's interfaces are left out.", "known_error": "It usually reads low, and it failed its check on changes. For about 35 chalcogenide glasses and films at room temperature, it gave a median of about 0.75 of the measured value, and 0.6 to 1.15 for eight in ten. Most bulk selenides read about 0.7, as did Ge₂Sb₂Te₅, the best-measured film, while one laboratory's films and two Te-rich glasses mostly read high. It followed the changes among bulk Ge–Ga–Se glasses, but among like tellurides it did worse than assuming none. Other temperatures are unchecked, and many such glasses soften or crystallise below 600 K.", "at_300_k_w_per_m_k": 0.15, "along_x_y_and_z_at_300_k_w_per_m_k": [0.155, 0.158, 0.137], "by_temperature_w_per_m_k": {"100 K": 0.141, "150 K": 0.146, "200 K": 0.148, "250 K": 0.149, "300 K": 0.15, "400 K": 0.15, "500 K": 0.151, "600 K": 0.151}}, "notes_on_the_results": {"remarks": ["2 of the 6 melts showed Bragg peaks at first, and ended amorphous only when cooled again, faster.", "1 of the 6 melts ended with crystallites or stacked layers, and is left out."]}, "run_times": ["r²SCAN+rVV10 relaxation, perturbation theory and Allen–Feldman sums in our DFT code (98 atoms): 1,088 s on 16 vCPUs (AMD EPYC)."]}